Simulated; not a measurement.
{"formula": "Pd2CuAu6", "space_group": "C2/m", "property": "plasma frequency and Fermi velocity", "method": {"name": "r²SCAN", "program": "The DFT code and BoltzTraP2 26.3.1", "known_error": "In our tests on 28 metals, its plasma frequencies missed the measured ones by 13% in the median and were mostly too high, most of all in the magnets Fe and FeSn, at 1.7 and 2.6 times the measured."}, "notes": ["BoltzTraP2 interpolated the bands from 2835 irreducible k-points. The sums over the Fermi surface are at 300 K, without spin–orbit coupling. The plasma frequency is Drude's, unscreened. All electrons are taken to have one mean free path λ, which isn't calculated. Correlations that make electrons heavier are left out."], "structure": {"cell": {"a": 7.483, "b": 4.802, "c": 8.358, "beta": 99.3}, "sites": [["Pd", "4i", 0.3324, 0, 0.5586], ["Cu", "2a", 0, 0, 0], ["Au", "4i", -0.0002, 0, 0.3316], ["Au", "4i", 0.3304, 0, 0.2271], ["Au", "4i", 0.333, 0, 0.8956]], "relaxed_in": "r²SCAN", "starting_structure": "a calculated one from the Alexandria database"}, "values": {"plasma_frequency_eV": 6.42, "rms_fermi_velocity_1e5_m_per_s": 9.61, "resistivity_times_mean_free_path_1e-16_ohm_m2": 11.9, "lowest_plasma_frequency_eV": 6.06, "highest_plasma_frequency_eV": 6.86, "resistivity_times_mean_free_path_along_best_axis_1e-16_ohm_m2": 10.6, "resistivity_times_mean_free_path_along_worst_axis_1e-16_ohm_m2": 13.4}, "ground_state": {"method": "r²SCAN", "program": "dft", "energy_above_hull_meV_per_atom": 51, "magnetic_order": "none"}, "notes_on_the_results": {"notes": ["The plasma frequency is 6.86 eV at 8° from the normal to the ab plane, 6.31 along b and 6.06 at 8° from a, with a root mean square of 6.42. On their own k-mesh, these sums have 0.28 states per eV and atom at the Fermi level.", "The resistivity times λ is 10.6 × 10⁻¹⁶ Ω m² at 12° from the normal to the ab plane, 11.9 along b and 13.4 at 12° from a, with a harmonic mean of 11.9."]}, "run_times": {"this_property": ["r²SCAN single point with band energies, 10 runs (9 atoms, 300 k-points): from 11 s (bands at 320 k-points) to 39 s (bands at 945 k-points) on 16 vCPUs, summing to 4.1 min.", "BoltzTraP2, band interpolation and Boltzmann transport, 4 runs (9 atoms, 6 bands): from 16 s (1,045 irreducible k-points) to 45 s (2,835 irreducible k-points) on 4 vCPUs (Intel Xeon), summing to 95 s.", "Together these used 72 vCPU-minutes."]}}